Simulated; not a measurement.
{"formula": "Ba12As5N2", "space_group": "C2/m", "property": "relaxed structure and formation energy", "method": {"name": "r²SCAN+rVV10", "program": "dft"}, "notes": ["A learned potential took the relaxation's first steps, and DFT finished it. No distortion of lower symmetry was looked for, except any that an order of spins or orbitals brings, so the crystal may be unstable against one.", "A label such as Ba1 counts that element's sites, in the structure's order.", "The formation energy is relative to bcc Ba, grey As and N₂ molecules.", "Our list of phases has no other structure of this formula, so none was compared.", "Its gap is called direct or indirect in the zone of the magnetic cell, which is twice as large as the crystal's primitive cell and folds its bands.", "r²SCAN+rVV10 can choose the wrong magnetic order, or give one to a crystal that really has none."], "values": {"formation_energy_eV_per_atom": -1.038, "energy_above_hull_meV_per_atom": 67, "cohesive_energy_eV_per_atom": 3.75, "band_gap_eV": 0.18, "gap_is_direct": false, "least_direct_gap_eV": 0.25, "density_g_per_cm3": 4.67, "volume_Å3_per_atom": 38.38, "magnetic_order": "antiferromagnetic", "kind_of_order_is_decided_in_this_method": true, "net_moment_μB_per_formula_unit": 0.0, "dimensions_of_bonding": 3, "is_polar": false, "nearest_neighbours_Å": {"Ba–N": 2.75, "Ba–As": 3.28}, "neighbours": {"Ba1": "2 N at 2.75 Å (96° apart) and 1 As at 3.31 Å [BaN₂As, flat, with angles of 96 and 132°]", "Ba2": "2 N at 2.83 Å (95° apart) and 2 As at 3.28 and 3.40 Å [BaN₂As₂, with angles of 95, 97, 99 and 156°]", "Ba3": "4 As at 3.29 to 3.40 Å [BaAs₄, with angles of 100 to 125°]", "Ba4": "1 N at 2.81 Å and 3 As (1 at 3.29, 1 at 3.33 and 1 at 3.34 Å) [BaNAs₃, with angles of 96 to 139°]", "As1": "6 Ba (4 at 3.29 and 2 at 3.31 Å)", "As2 and As3": "7 Ba at 3.28 to 3.40 Å", "N": "6 Ba (2 at 2.75, 2 at 2.81 and 2 at 2.83 Å)"}, "shortest_distances_of_other_pairs_Å": {"Ba–Ba": 3.7}, "lowest_mixture_of_other_formulas": [{"formula": "Ba5As3", "space_group": "P6_3/mcm", "share_of_atoms": 0.632, "formation_energy_eV_per_atom": -1.288, "structure_is_from": "the Materials Project"}, {"formula": "Ba2N", "space_group": "R-3m", "share_of_atoms": 0.237, "formation_energy_eV_per_atom": -0.637, "structure_is_from": "the Materials Project"}, {"formula": "Ba3AsN", "space_group": "P6_3/mmc", "share_of_atoms": 0.132, "formation_energy_eV_per_atom": -1.068, "structure_is_by_analogy": true}], "energy_above_that_mixture_meV_per_atom": 67}, "structure": {"cell": {"a": 17.888, "b": 8.247, "c": 10.308, "beta": 106.43}, "sites": [["Ba", "4i", 0.0068, 0, 0.3244], ["Ba", "4i", 0.4983, 0, 0.3144], ["Ba", "8j", 0.1481, 0.2539, 0.0709], ["Ba", "8j", 0.1637, 0.2563, 0.5858], ["As", "2a", 0, 0, 0], ["As", "4i", 0.3044, 0, 0.1509], ["As", "4i", 0.3147, 0, 0.659], ["N", "4h", 0, 0.2468, 0.5]], "relaxed_in": "r²SCAN+rVV10", "before_relaxation": {"source": "a calculated one from the Alexandria database", "space_group": "C2/m", "cell": {"a": 18.18, "b": 8.364, "c": 10.432, "beta": 106.4}, "sites": [["Ba", "4i", 0.0059, 0, 0.3244], ["Ba", "4i", 0.4989, 0, 0.3151], ["Ba", "8j", 0.1495, 0.2503, 0.0718], ["Ba", "8j", 0.1645, 0.2583, 0.5857], ["As", "2a", 0, 0, 0], ["As", "4i", 0.3067, 0, 0.1499], ["As", "4i", 0.3153, 0, 0.662], ["N", "4h", 0, 0.2478, 0.5]]}}, "notes_on_the_results": {"notes": ["The hull is built from a list of measured and predicted phases of these elements, in the same method. Most of those were relaxed by a learned potential and then loosely by DFT, which in a few left the potential's cell as it was. Unlike the crystal, the competing phases and elements weren't searched for opposed orders of spins that no one atom holds, which could lower some of them.", "Through its 1 to 4 As and 0 to 2 N, each Ba shares edges with 1 to 5 Ba, and corners with 12 to 15 Ba (Ba–N/As–Ba 78 to 180°).", "Each spin is spread over several atoms or lies between them. The spin density's absolute value adds up to 2.62 μB per formula unit, and the moments within atomic spheres, without their signs, to 0.37. The state that counts as parallel spins has a net moment of 1.00 μB per formula unit, though part of that state's own spin density is opposed, so that its absolute value adds up to 2.59."], "on_the_method": {"known_error": "On compounds with a large volume per atom in our tests, it missed measured formation enthalpies by 0.06 eV per atom and volumes by 1.7% on average. Its competing phases and elements may have used any of our builds. Put on one zero, their energies agreed within 0.13 meV per atom in nine of ten, but about one magnetic run in fifty ended in another state."}}, "run_times": {"relaxation_and_ground_state": ["The learned potential PET-MAD, first guess at the structure, which DFT may not use (19 atoms): 9 s on 4 vCPUs (AMD EPYC).", "r²SCAN+rVV10 single point, 9 runs (19 atoms): from 8 s (50 k-points, light settings) to 43 s (50 k-points, spin-polarised, light settings) on 16 vCPUs, summing to 3.2 min.", "r²SCAN+rVV10 relaxation, 5 runs (19 atoms): from 38 s (135 k-points, 2 steps) to 81 s (135 k-points, spin-polarised, 4 steps) on 16 vCPUs, summing to 4.8 min.", "r²SCAN+rVV10 single point, 14 runs (spin-polarised, light settings): from 48 s (38 atoms, 8 k-points) to 3.9 min (38 atoms, 9 k-points) on 4 vCPUs (Intel Xeon), summing to 30 min.", "r²SCAN+rVV10 single point, 5 runs (38 atoms, spin-polarised): from 1.9 min (50 k-points) to 11 min (90 k-points) on 16 vCPUs (Intel Xeon), summing to 26 min.", "r²SCAN+rVV10 relaxation (38 atoms, 50 k-points, spin-polarised, 5 steps): 4.8 min on 16 vCPUs (Intel Xeon).", "r²SCAN+rVV10 single point with band energies, 3 runs (38 atoms, 50 k-points, spin-polarised): from 2.6 min (bands at 15 k-points) to 12 min (bands at 52 k-points) on 16 vCPUs (Intel Xeon), summing to 24 min.", "Together these used 19 vCPU-hours."]}}